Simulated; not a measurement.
{"formula": "Li4Y3PuSe8", "space_group": "R-3m", "property": "relaxed structure and formation energy", "method": {"name": "r²SCAN", "program": "dft", "known_error": "On compounds of Pa to Cm in our tests, with or without rVV10, it missed over 50 measured formation enthalpies by 0.07 to 0.08 eV per atom and 147 volumes by 2.2% on average."}, "notes": ["A learned potential took the relaxation's first steps, and DFT finished it. No distortion of lower symmetry was looked for, except any that an order of spins or orbitals brings, so the crystal may be unstable against one.", "The values with spin–orbit coupling rest on a further run, with no atom moved and the spins started along c. All the others leave it out. With Pa to Cm we haven't tested the coupling's effect on the formation energy against measurement, and it can differ much between functionals and between programs.", "The hull is built from a list of measured and predicted phases of these elements, in the same method. Most of those were relaxed by a learned potential and then loosely by DFT, which in a few left the potential's cell as it was.", "In our tests the cohesive energies of 22 transition metals missed by 0.4 eV per atom on average, and a compound carries its elements' errors in proportion.", "In our tests the cohesive energies of Th to Cm missed by up to 1 eV per atom.", "The density takes Pu's mass number as 244.", "A label such as Li1 counts that element's sites, in the structure's order.", "Our list of phases has no other structure of this formula, so none was compared.", "A partly filled 5f shell has several states in r²SCAN, and a calculation can end in one that is up to 0.1 eV per atom above the lowest, with another gap and another ranking of the magnetic orders.", "The moments on plutonium are the spins alone, without the orbital moment, which opposes the spin and is usually as large or larger. The real moments on plutonium, and their order, may be quite different, or they may vanish. With five 5f electrons plutonium's real moment is about 1 μB at most, and with six it is zero, so a larger spin here doesn't mean a larger real moment.", "Plutonium has no stable isotope, so this crystal is radioactive.", "With spin–orbit coupling a gap in r²SCAN is usually too narrow, so it needn't be nearer the real one than the gap without.", "r²SCAN can choose the wrong magnetic order, or give one to a crystal that really has none."], "caution": "Some of these results are doubtful; see the notes after them.", "values": {"formation_energy_eV_per_atom": -1.909, "energy_above_hull_meV_per_atom": 1, "cohesive_energy_eV_per_atom": 4.54, "band_gap_eV": 0.94, "density_g_per_cm3": 5.16, "volume_Å3_per_atom": 23.52, "magnetic_order": "antiferromagnetic", "kind_of_order_is_decided_in_this_method": false, "net_moment_μB_per_formula_unit": 0.0, "formation_energy_with_spin_orbit_eV_per_atom": -1.903, "band_gap_with_spin_orbit_eV": 0.82, "dimensions_of_bonding": 3, "is_polar": false, "nearest_neighbours_Å": {"Li–Se": 2.83, "Y–Se": 2.86, "Pu–Se": 2.91}, "neighbours": {"Li1": "6 Se at 2.83 Å [LiSe₆ octahedron]", "Li2": "6 Se (2 at 2.86 and 4 at 2.87 Å) [LiSe₆ octahedron]", "Y": "6 Se (4 at 2.86 and 2 at 2.87 Å) [YSe₆ octahedron]", "Pu": "6 Se at 2.91 Å [PuSe₆ octahedron]", "Se1": "3 Li at 2.86 Å and 3 Y at 2.87 Å", "Se2": "3 Li (1 at 2.83 and 2 at 2.87 Å), 2 Y at 2.86 Å and 1 Pu at 2.91 Å"}, "lowest_mixture_of_other_formulas": [{"formula": "LiYSe2", "space_group": "R-3m", "share_of_atoms": 0.75, "formation_energy_eV_per_atom": -1.961, "structure_is_from": "the Materials Project"}, {"formula": "Pu2Se3", "space_group": "Pnma", "share_of_atoms": 0.156, "formation_energy_eV_per_atom": -1.955, "structure_is_from": "the Materials Project"}, {"formula": "Li2Se", "space_group": "Fm-3m", "share_of_atoms": 0.094, "formation_energy_eV_per_atom": -1.429, "structure_is_from": "the Materials Project"}], "energy_above_that_mixture_meV_per_atom": 1}, "structure": {"cell": {"a": 8.185, "c": 19.455}, "sites": [["Li", "3a", 0, 0, 0], ["Li", "9e", 0.5, 0, 0], ["Y", "9d", 0.5, 0, 0.5], ["Pu", "3b", 0, 0, 0.5], ["Se", "6c", 0, 0, 0.2505], ["Se", "18h", 0.1641, 0.8359, 0.0824]], "relaxed_in": "r²SCAN", "before_relaxation": {"source": "a calculated one from the Alexandria database", "space_group": "R-3m", "cell": {"a": 8.18, "c": 19.481}, "sites": [["Li", "3a", 0, 0, 0], ["Li", "9e", 0.5, 0, 0], ["Y", "9d", 0.5, 0, 0.5], ["Pu", "3b", 0, 0, 0.5], ["Se", "6c", 0, 0, 0.2513], ["Se", "18h", 0.1651, 0.8349, 0.0819]]}}, "notes_on_the_results": {"notes": ["Through its 6 Se, Li1 shares edges with 6 Li and 6 Y, and corners with 6 Pu. Through its 6 Se, Li2 shares edges with 6 Li, 4 Y and 2 Pu, and corners with 6 Y. Through its 6 Se, Y shares edges with 6 Li, 4 Y and 2 Pu, and corners with 6 Li. Through its 6 Se, Pu shares edges with 6 Li and 6 Y, and corners with 6 Li.", "The formation energy is relative to bcc Li, hcp Y (ferromagnetic in r²SCAN, unlike the real metal; the moments lower that metal by about 40 meV per Y atom), distorted δ-Pu (not its usual form, antiferromagnetic in r²SCAN, unlike the real metal) and trigonal Se.", "The magnetic order is undecided, since the lowest states are too close to rank with confidence. The spins lie 8.0 Å or more apart and hardly couple, so they would be paramagnetic at all but the lowest temperatures.", "A distortion to a lower symmetry strains the crystal by up to 0.2%, which is averaged out in the structure that is given.", "Whether the band gap is direct is left open, since the calculated cell, of 32 atoms, is nearly 8 copies of a smaller one, whose bands it folds together. r²SCAN puts the filled 5f levels of plutonium too high and the empty ones too low, so the real gap may be much wider than r²SCAN's.", "Its band edges weren't searched for again with spin–orbit coupling, so its gap with that may be too wide."]}, "run_times": {"relaxation_and_ground_state": ["The learned potential PET-OMat, first guess at the structure, which DFT may not use (16 atoms): 11 s on 4 vCPUs (Intel Xeon).", "r²SCAN single point, 8 runs (16 atoms, spin-polarised): from 53 s (3×3×3 k-mesh, light settings) to 2.1 min (36 k-points, light settings) on 4 vCPUs (Intel Xeon), summing to 12 min.", "r²SCAN single point, 11 runs (spin-polarised): from 18 s (16 atoms, 128 k-points, light settings) to 8.8 min (32 atoms, 64 k-points) on 16 vCPUs, summing to 19 min.", "r²SCAN relaxation, 4 runs (spin-polarised): from 2.3 min (16 atoms, 48 k-points, 8 steps) to 5.8 min (32 atoms, 30 k-points, 5 steps) on 16 vCPUs (Intel Xeon), summing to 14 min.", "r²SCAN single point with band energies, 3 runs (32 atoms, spin-polarised): from 1.9 min (18 k-points, bands at 9 k-points) to 5.0 min (64 k-points, bands at 37 k-points) on 16 vCPUs (Intel Xeon), summing to 11 min.", "r²SCAN+SOC single point with band energies (32 atoms, 18 k-points, bands at 9 k-points): 28 min on 16 vCPUs (Intel Xeon).", "Together these used 20 vCPU-hours."]}}